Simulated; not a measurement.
{"material": "Sr₀.₅Pb₀.₅TiO₃/PbHf₀.₂₅Ti₀.₇₅O₃ on SrTiO₃(001)", "family": "junctions of perovskite oxides", "design": {"substrate": "SrTiO3", "face": "001", "first": "Sr0.5Pb0.5TiO3", "second": "PbHf0.25Ti0.75O3"}, "junction": "Sr₀.₅Pb₀.₅TiO₃/PbHf₀.₂₅Ti₀.₇₅O₃ on SrTiO₃(001)", "structure": "perovskite", "substrate": "SrTiO₃", "face": "(001)", "method": {"program": "dft", "version": "0.2.0 for most permittivities and relaxations of superlattices", "settings": "PAW at 520 eV. Each layer is relaxed in r²SCAN as a strained bulk crystal. Its band edges are those of a dielectric-dependent hybrid, which is PBE0 with its share of exact exchange set once to the inverse of the layer's electronic permittivity in r²SCAN. r²SCAN adds the shifts from a finer k-mesh and from spin–orbit coupling. The potentials at the atoms of an r²SCAN superlattice line up the two layers, whose middles are held while the interfaces relax, and the barriers are the mean of its two interfaces'."}, "check_against_measurements": {"summary": "The barrier for holes was compared with five measured junctions (Schafranek et al., 2011; Treske et al., 2015; Baniecki et al., 2017; Kim et al., 2019; Hoffmann et al., 2026), which are too few for a verdict. Two of the five are photoemission values that their authors think 0.3 and 0.4 eV too small, and two more junctions were left out since laboratories disagree. Its mean error was 0.58 eV in a value, more than the measured values' mean size of 0.34 eV, and 0.43 eV in a change between two junctions, which beats predicting no change (0.73 eV) only through one of the five. Two barriers calculated as 1.1 eV were measured as 0.16 and 0.30 eV, and one calculated as −0.54 eV as 0.15 eV. HSE06, which hadn't been chosen beforehand, did better on the same five, with 0.37 eV in a value and 0.16 eV in a change. The barrier for electrons did worse than predicting no change, with a mean error of 1.2 eV on six junctions, whose values were derived from valence offsets and gaps, or from tunnelling fits that their authors call underestimates (Kim et al., 2017 and 2019; Cho et al., 2021). Alloys and the gaps are unchecked.", "properties": {"barrier for holes": {"bar": "missed, with too few cases, an error in a change of 0.43 eV, against a bar of 0.35 and 0.73 for predicting no change, and an error in a value of 0.58 eV, against a bar of 0.17", "least_change_taken_as_resolved": "0.75 eV"}}, "failed": {"barrier for electrons": "an error in a change of 0.83 eV, against a bar of 0.13 and 0.27 for predicting no change"}}, "warnings": "An alloy is one small ordered cell, the interfaces are undoped, and the atoms don't vibrate. Whether a layer could be grown, or would relax its strain, separate or take another structure, is untested. Each bulk layer keeps a centre of inversion, so a ferroelectric is calculated unpolarised. The superlattice's free planes can polarise. In five junctions with a titanate, barring their moves in the plane changed the r²SCAN line-up by up to 0.05 eV. Relaxed in the DFT code's r²SCAN, eleven alloys' lattice constants lay from 0.1% below to 0.8% above the interpolated ones, so an alloy's strains can be out by that much. Two B cations in equal amounts are in rock-salt order, whose gap may be far from a random alloy's. The layers share an AO plane at one interface and a BO₂ plane at the other, and the barriers are the mean of the two. Those planes leave no charge even where the cations' valences differ, so any electron gas is left out.", "definitions": "The barrier for electrons is the second layer's conduction edge less the first's, and that for holes is the first's valence edge less the second's. Of the four methods, the last is the result, and the only one that the check against measurements speaks of. The substrate only sets the lattice in the plane. Strain is positive under tension, against a lattice that in an alloy is interpolated linearly between calculated ones.", "barriers_from_the_first_layer_into_the_second_eV": {"r²SCAN": {"electrons": -0.066, "holes": 0.051}, "HSE06": {"electrons": -0.063, "holes": 0.048}, "dielectric-dependent hybrid": {"electrons": -0.097, "holes": -0.003}, "that hybrid with spin–orbit coupling": {"electrons": -0.099, "holes": 0.011}}, "calculated_alignment": "between straddling and staggered, as one barrier is under 0.1 eV", "layers": [{"material": "Sr₀.₅Pb₀.₅TiO₃", "is_an_ordered_model_of_an_alloy": true, "strains_along_the_cell_vectors_in_the_plane_percent": [-0.36, -0.36], "principal_strains_in_the_plane_percent": [-0.36, -0.36], "strain_along_the_growth_percent": 0.46, "mean_bonds_A": {"Ti–O": 1.961}, "mean_B_O_B_angles_degrees": {"in the plane": 172.2, "across the plane": 179.9}, "electronic_permittivity_r2scan": 6.53, "share_of_exact_exchange": 0.153, "orbitals_of_the_edges_r2scan": {"valence": {"O 2p": 0.734, "Pb 6s": 0.264}, "conduction": {"Ti 3d": 0.994}}, "gap_eV": {"r²SCAN": 1.791, "HSE06": 2.598, "dielectric-dependent hybrid": 2.571, "that hybrid with spin–orbit coupling": 2.535}, "structure_before_relaxing_A": {"symbols": ["O", "O", "O", "O", "O", "O", "O", "O", "O", "O", "O", "O", "Ti", "Ti", "Ti", "Ti", "Sr", "Pb", "Sr", "Pb"], "cell": [[5.524, 0.0, 0.0], [0.0, 5.524, 0.0], [0.0, 0.0, 7.857019]], "positions": [[1.2429, 1.5191, -0.196435], [4.0049, 1.2429, 0.196435], [1.5191, 4.2811, -0.196435], [4.2811, 4.0049, 0.196435], [0.276186, 0.0, 1.964255], [2.485814, 2.762, 1.964255], [1.5191, 1.2429, 4.124945], [4.2811, 1.5191, 3.732074], [1.2429, 4.0049, 4.124945], [4.0049, 4.2811, 3.732074], [-0.276186, 0.0, 5.892764], [3.038186, 2.762, 5.892764], [0.0, 0.0, 0.0], [2.762, 2.762, 0.0], [0.0, 0.0, 3.928509], [2.762, 2.762, 3.928509], [2.762, 0.0, 1.964255], [0.0, 2.762, 1.964255], [2.762, 0.0, 5.892764], [0.0, 2.762, 5.892764]]}, "structure_after_relaxing_A": {"symbols": ["O", "O", "O", "O", "O", "O", "O", "O", "O", "O", "O", "O", "Ti", "Ti", "Ti", "Ti", "Sr", "Pb", "Sr", "Pb"], "cell": [[5.524, 0.0, 0.0], [0.0, 5.524, 0.0], [0.0, -0.000432, 7.875706]], "positions": [[1.302076, 1.459472, 7.873967], [4.034613, 1.272602, 0.001596], [1.489387, 4.250966, 7.87411], [4.221924, 4.064096, 0.00174], [0.002323, -0.000108, 1.968927], [2.759431, 2.761892, 1.968927], [1.489387, 1.272387, 3.93945], [4.221924, 1.459688, 3.936113], [1.302076, 4.06388, 3.939593], [4.034613, 4.251182, 3.936257], [5.521677, -0.000324, 5.90678], [2.764569, 2.761676, 5.90678], [-0.0, 0.0, 0.0], [2.762, 2.762, -0.0], [-0.0, -0.000216, 3.937853], [2.762, 2.761784, 3.937853], [2.762085, -0.000108, 1.968927], [0.00027, 2.761892, 1.968927], [2.761915, -0.000324, 5.90678], [-0.00027, 2.761676, 5.90678]]}}, {"material": "PbHf₀.₂₅Ti₀.₇₅O₃", "is_an_ordered_model_of_an_alloy": true, "strains_along_the_cell_vectors_in_the_plane_percent": [-1.83, -1.83], "principal_strains_in_the_plane_percent": [-1.83, -1.83], "strain_along_the_growth_percent": 1.98, "mean_bonds_A": {"Hf–O": 2.063, "Ti–O": 1.968}, "mean_B_O_B_angles_degrees": {"in the plane": 165.6, "across the plane": 177.9}, "electronic_permittivity_r2scan": 7.11, "share_of_exact_exchange": 0.141, "orbitals_of_the_edges_r2scan": {"valence": {"O 2p": 0.738, "Pb 6s": 0.258}, "conduction": {"Ti 3d": 1.0}}, "gap_eV": {"r²SCAN": 1.776, "HSE06": 2.583, "dielectric-dependent hybrid": 2.471, "that hybrid with spin–orbit coupling": 2.447}, "structure_before_relaxing_A": {"symbols": ["O", "O", "O", "O", "O", "O", "O", "O", "O", "O", "O", "O", "Hf", "Ti", "Ti", "Ti", "Pb", "Pb", "Pb", "Pb"], "cell": [[5.524, 0.0, 0.0], [0.0, 5.524, 0.0], [0.0, 0.0, 8.04569]], "positions": [[1.2429, 1.5191, -0.201162], [4.0049, 1.2429, 0.201162], [1.5191, 4.2811, -0.201162], [4.2811, 4.0049, 0.201162], [0.276173, 0.0, 2.011423], [2.485827, 2.762, 2.011423], [1.2429, 1.5191, 4.224007], [4.0049, 1.2429, 3.821683], [1.5191, 4.2811, 4.224007], [4.2811, 4.0049, 3.821683], [-0.276173, 0.0, 6.034268], [3.038173, 2.762, 6.034268], [0.0, 0.0, 0.0], [2.762, 2.762, 0.0], [0.0, 0.0, 4.022845], [2.762, 2.762, 4.022845], [2.762, 0.0, 2.011423], [0.0, 2.762, 2.011423], [2.762, 0.0, 6.034268], [0.0, 2.762, 6.034268]]}, "structure_after_relaxing_A": {"symbols": ["O", "O", "O", "O", "O", "O", "O", "O", "O", "O", "O", "O", "Hf", "Ti", "Ti", "Ti", "Pb", "Pb", "Pb", "Pb"], "cell": [[5.524, 0.0, 0.0], [0.0, 5.524, 0.0], [0.000466, -0.008834, 8.114511]], "positions": [[1.152584, 1.687698, 8.099439], [3.827538, 1.152204, 0.02517], [1.696928, 4.362961, 8.089341], [4.371883, 3.827468, 0.015072], [0.033273, -0.013036, 2.085858], [2.726235, 2.772373, 2.04439], [1.457527, 1.301247, 4.070636], [4.218495, 1.452737, 4.030549], [1.305971, 4.062429, 4.083963], [4.066939, 4.213919, 4.043876], [5.491193, 0.004202, 6.028653], [2.798231, 2.742792, 6.070121], [-0.0, -0.0, 0.0], [2.762, 2.762, 0.0], [0.000233, -0.004417, 4.057256], [2.762233, 2.757583, 4.057256], [2.759068, -0.009246, 2.089598], [0.013864, 2.759696, 2.089193], [2.765398, 0.000412, 6.024913], [-0.013398, 2.755469, 6.025319]]}}], "superlattice": {"thicknesses_A": {"PbHf₀.₂₅Ti₀.₇₅O₃": 22.3, "Sr₀.₅Pb₀.₅TiO₃": 25.6}, "atoms_held": [1, 3, 6, 8, 11, 14, 17, 20, 23, 26, 29, 31, 34, 36, 39, 42, 45, 48, 51, 53, 56, 59, 63, 66, 70, 73, 76, 79, 82, 85, 89, 92, 95, 98, 102, 105, 108, 111, 115, 118], "structure_before_relaxing_A": {"symbols": ["O", "O", "O", "O", "O", "O", "O", "O", "O", "O", "O", "O", "O", "O", "O", "O", "O", "O", "O", "O", "O", "O", "O", "O", "O", "O", "O", "O", "O", "O", "O", "O", "O", "Hf", "Hf", "Hf", "Ti", "Ti", "Ti", "Ti", "Ti", "Ti", "Ti", "Ti", "Pb", "Pb", "Pb", "Pb", "Pb", "Pb", "Pb", "Pb", "Pb", "Pb", "Pb", "O", "O", "O", "O", "O", "O", "O", "O", "O", "O", "O", "O", "O", "O", "O", "O", "O", "O", "O", "O", "O", "O", "O", "O", "O", "O", "O", "O", "O", "O", "O", "O", "O", "O", "O", "O", "O", "O", "O", "Ti", "Ti", "Ti", "Ti", "Ti", "Ti", "Ti", "Ti", "Ti", "Ti", "Ti", "Ti", "Ti", "Sr", "Sr", "Sr", "Pb", "Pb", "Pb", "Sr", "Sr", "Sr", "Sr", "Pb", "Pb", "Pb"], "cell": [[5.524, 0.0, 0.0], [0.0, 5.524, 0.0], [0.001282, -0.025697, 47.91095]], "positions": [[1.153399, 1.670835, 47.895878], [1.152584, 1.687698, 8.099439], [1.15305, 1.678864, 16.21395], [3.828004, 1.14337, 8.139681], [3.82847, 1.134536, 16.254192], [1.697743, 4.346098, 47.88578], [1.696928, 4.362961, 8.089341], [1.697394, 4.354127, 16.203852], [4.372349, 3.818634, 8.129583], [4.372815, 3.8098, 16.244094], [0.033273, 5.510964, 2.085858], [0.033739, 5.50213, 10.200369], [0.034205, 5.493296, 18.31488], [2.726235, 2.772373, 2.04439], [2.726701, 2.763539, 10.158901], [2.727167, 2.754705, 18.273412], [1.457527, 1.301247, 4.070636], [1.457993, 1.292413, 12.185147], [1.458459, 1.283579, 20.299658], [4.218495, 1.452737, 4.030549], [4.218961, 1.443903, 12.14506], [4.219427, 1.435069, 20.259571], [1.305971, 4.062429, 4.083963], [1.306437, 4.053595, 12.198474], [1.306903, 4.044761, 20.312985], [4.066939, 4.213919, 4.043876], [4.067405, 4.205085, 12.158387], [4.067871, 4.196251, 20.272898], [5.491193, 0.004202, 6.028653], [5.491659, -0.004632, 14.143164], [2.798231, 2.742792, 6.070121], [2.798697, 2.733958, 14.184632], [2.799163, 2.725124, 22.299143], [-0.0, 0.0, -0.0], [0.000466, 5.515166, 8.114511], [0.000932, 5.506332, 16.229022], [2.762466, 2.753166, 8.114511], [2.762932, 2.744332, 16.229022], [0.000233, 5.519583, 4.057256], [0.000699, 5.510749, 12.171767], [0.001165, 5.501915, 20.286278], [2.762233, 2.757583, 4.057256], [2.762699, 2.748749, 12.171767], [2.763165, 2.739915, 20.286278], [2.759068, 5.514754, 2.089598], [2.759534, 5.50592, 10.204109], [2.76, 5.497086, 18.31862], [0.013864, 2.759696, 2.089193], [0.01433, 2.750862, 10.203704], [0.014796, 2.742028, 18.318215], [2.765398, 0.000412, 6.024913], [2.765864, 5.515578, 14.139424], [5.510602, 2.755469, 6.025319], [5.511068, 2.746635, 14.13983], [5.511534, 2.737801, 22.254341], [1.303358, 1.435502, 24.282092], [1.303357, 1.43507, 32.157798], [1.303358, 1.434638, 40.033504], [4.035895, 1.2482, 24.285427], [4.035895, 1.247768, 32.161133], [4.035895, 1.247336, 40.036839], [4.034613, 1.272602, 0.001596], [1.490668, 4.226996, 24.282235], [1.490668, 4.226564, 32.157941], [1.490668, 4.226132, 40.033647], [4.223206, 4.039694, 24.285571], [4.223206, 4.039262, 32.161277], [4.223206, 4.03883, 40.036983], [4.221924, 4.064096, 0.00174], [0.003605, 5.49949, 26.252758], [0.003605, 5.499058, 34.128464], [0.003605, 5.498626, 42.00417], [2.760713, 2.73749, 26.252758], [2.760712, 2.737058, 34.128464], [2.760713, 2.736626, 42.00417], [1.490668, 1.247985, 28.223281], [1.490668, 1.247553, 36.098987], [1.490668, 1.247121, 43.974693], [4.223206, 1.435286, 28.219944], [4.223205, 1.434854, 36.09565], [4.223206, 1.434422, 43.971356], [1.303358, 4.039478, 28.223424], [1.303358, 4.039046, 36.09913], [1.303357, 4.038614, 43.974836], [4.035895, 4.22678, 28.220088], [4.035895, 4.226348, 36.095794], [4.035895, 4.225916, 43.9715], [5.522959, 5.499706, 22.314905], [5.522959, 5.499274, 30.190611], [5.522959, 5.498842, 38.066317], [5.522959, 5.49841, 45.942023], [2.76585, 2.737274, 30.190611], [2.76585, 2.736842, 38.066317], [2.76585, 2.73641, 45.942023], [0.001282, 5.499598, 24.283831], [0.001282, 5.499166, 32.159537], [0.001282, 5.498734, 40.035243], [2.763282, 2.737598, 24.283831], [2.763282, 2.737166, 32.159537], [2.763282, 2.736734, 40.035243], [2.762, 2.762, -0.0], [0.001282, 5.499382, 28.221684], [0.001282, 5.49895, 36.09739], [0.001282, 5.498518, 43.973096], [2.763282, 2.737382, 28.221684], [2.763282, 2.73695, 36.09739], [2.763282, 2.736518, 43.973096], [2.763366, 5.49949, 26.252758], [2.763366, 5.499058, 34.128464], [2.763366, 5.498626, 42.00417], [0.001552, 2.73749, 26.252758], [0.001552, 2.737058, 34.128464], [0.001552, 2.736626, 42.00417], [2.763196, 5.499706, 22.314905], [2.763196, 5.499274, 30.190611], [2.763196, 5.498842, 38.066317], [2.763196, 5.49841, 45.942023], [0.001012, 2.737274, 30.190611], [5.525012, 2.736842, 38.066317], [5.525012, 2.73641, 45.942023]]}, "structure_after_relaxing_A": {"symbols": ["O", "O", "O", "O", "O", "O", "O", "O", "O", "O", "O", "O", "O", "O", "O", "O", "O", "O", "O", "O", "O", "O", "O", "O", "O", "O", "O", "O", "O", "O", "O", "O", "O", "Hf", "Hf", "Hf", "Ti", "Ti", "Ti", "Ti", "Ti", "Ti", "Ti", "Ti", "Pb", "Pb", "Pb", "Pb", "Pb", "Pb", "Pb", "Pb", "Pb", "Pb", "Pb", "O", "O", "O", "O", "O", "O", "O", "O", "O", "O", "O", "O", "O", "O", "O", "O", "O", "O", "O", "O", "O", "O", "O", "O", "O", "O", "O", "O", "O", "O", "O", "O", "O", "O", "O", "O", "O", "O", "O", "Ti", "Ti", "Ti", "Ti", "Ti", "Ti", "Ti", "Ti", "Ti", "Ti", "Ti", "Ti", "Ti", "Sr", "Sr", "Sr", "Pb", "Pb", "Pb", "Sr", "Sr", "Sr", "Sr", "Pb", "Pb", "Pb"], "cell": [[5.524, 0.0, 0.0], [0.0, 5.524, 0.0], [0.001282, -0.025697, 47.91095]], "positions": [[1.132544, 1.677681, 47.953971], [1.152584, 1.687698, 8.099439], [1.172028, 1.674511, 16.215084], [3.828004, 1.14337, 8.139681], [3.851449, 1.156676, 16.256726], [1.685603, 4.352158, 47.913648], [1.696928, 4.362961, 8.089341], [1.711596, 4.363295, 16.208391], [4.372349, 3.818634, 8.129583], [4.382399, 3.810711, 16.228301], [0.005734, 5.602347, 2.117753], [0.033739, 5.50213, 10.200369], [0.080926, 5.508139, 18.328017], [2.716438, 2.828078, 2.070957], [2.726701, 2.763539, 10.158901], [2.819328, 2.7958, 18.286702], [1.391664, 1.416293, 4.083319], [1.457993, 1.292413, 12.185147], [1.500094, 1.306192, 20.324024], [4.183396, 1.472881, 4.070256], [4.218961, 1.443903, 12.14506], [4.256419, 1.445036, 20.306682], [1.354974, 4.168995, 4.087619], [1.306437, 4.053595, 12.198474], [1.405674, 4.114849, 20.333495], [4.088252, 4.236422, 4.069383], [4.067405, 4.205085, 12.158387], [4.133641, 4.198199, 20.325707], [5.505774, 0.067353, 6.039447], [5.491659, -0.004632, 14.143164], [2.764738, 2.814354, 6.086038], [2.798697, 2.733958, 14.184632], [2.859625, 2.738024, 22.282726], [0.006156, -0.034436, 0.041755], [0.000466, 5.515166, 8.114511], [-0.011353, 5.498002, 16.244613], [2.762466, 2.753166, 8.114511], [2.744494, 2.732318, 16.205447], [0.002891, 5.4346, 4.077781], [0.000699, 5.510749, 12.171767], [-0.066781, 5.473514, 20.336179], [2.786548, 2.664582, 4.07875], [2.762699, 2.748749, 12.171767], [2.667874, 2.711218, 20.274747], [2.770302, 5.359872, 2.093429], [2.759534, 5.50592, 10.204109], [2.656932, 5.421883, 18.334783], [0.076319, 2.63796, 2.12794], [0.01433, 2.750862, 10.203704], [-0.153791, 2.707041, 18.324554], [2.768626, -0.125977, 6.037628], [2.765864, 5.515578, 14.139424], [5.560294, 2.665161, 6.041245], [5.511068, 2.746635, 14.13983], [5.356164, 2.648915, 22.282302], [1.506041, 1.295944, 24.258652], [1.303357, 1.43507, 32.157798], [1.288226, 1.469796, 40.019205], [4.250101, 1.442671, 24.26365], [4.035895, 1.247768, 32.161133], [4.032082, 1.285957, 40.030905], [3.81939, 1.159494, 0.013932], [1.405095, 4.125107, 24.254795], [1.490668, 4.226564, 32.157941], [1.480468, 4.258331, 40.01698], [4.110281, 4.22025, 24.25849], [4.223206, 4.039262, 32.161277], [4.198005, 4.087872, 40.026802], [4.320578, 3.865943, 0.022609], [0.022235, 5.558384, 26.233905], [0.003605, 5.499058, 34.128464], [0.001955, 5.57263, 41.981137], [2.851572, 2.744606, 26.236599], [2.760712, 2.737058, 34.128464], [2.731945, 2.76377, 41.984171], [1.530161, 1.268842, 28.217954], [1.490668, 1.247553, 36.098987], [1.425608, 1.341652, 43.92802], [4.27472, 1.46647, 28.20964], [4.223205, 1.434854, 36.09565], [4.162461, 1.418831, 43.926749], [1.369283, 4.089327, 28.214257], [1.303358, 4.039046, 36.09913], [1.360123, 4.134912, 43.950358], [4.082925, 4.244281, 28.2122], [4.035895, 4.226348, 36.095794], [4.064613, 4.224635, 43.950164], [5.541539, 5.562136, 22.283117], [5.529008, 5.531286, 30.186398], [5.522959, 5.498842, 38.066317], [5.524345, 5.591792, 45.885023], [2.823594, 2.739608, 30.184774], [2.76585, 2.736842, 38.066317], [2.723477, 2.721287, 45.933754], [-0.058928, 5.456237, 24.272647], [0.001282, 5.499166, 32.159537], [0.018545, 5.424235, 40.013991], [2.664527, 2.709446, 24.243374], [2.763282, 2.737166, 32.159537], [2.780144, 2.682136, 40.034651], [2.778955, 2.724292, 0.032869], [-0.058279, 5.462154, 28.215848], [0.001282, 5.49895, 36.09739], [0.011027, 5.403956, 43.925537], [2.675304, 2.708633, 28.207216], [2.763282, 2.73695, 36.09739], [2.792692, 2.670864, 43.962244], [2.697343, 5.455019, 26.231255], [2.763366, 5.499058, 34.128464], [2.779484, 5.442539, 41.984789], [-0.166542, 2.63727, 26.231283], [0.001552, 2.737058, 34.128464], [0.054568, 2.586915, 41.980511], [2.697016, 5.459357, 22.284056], [2.730157, 5.480704, 30.188892], [2.763196, 5.498842, 38.066317], [2.780148, 5.453214, 45.860721], [-0.091049, 2.689003, 30.185548], [5.525012, 2.736842, 38.066317], [5.594118, 2.633228, 45.892587]]}}, "run_times": ["r²SCAN relaxation of a strained layer in the DFT code, 4 runs (20 atoms): 47 to 107 s each on 16 vCPUs (AMD EPYC, Intel Xeon).", "r²SCAN bands and permittivity of a strained layer in the DFT code, 2 runs (20 atoms): 72 to 166 s each on 16 vCPUs (AMD EPYC, Intel Xeon).", "r²SCAN, HSE06, dielectric-dependent hybrid and spin–orbit levels of a strained layer in the DFT code, 2 runs (20 atoms): 105 to 380 s each on 16 vCPUs (AMD EPYC).", "r²SCAN relaxation of the superlattice (120 atoms): 332 s on 16 vCPUs (AMD EPYC)."]}